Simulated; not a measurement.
{"formula": "RbTl2GeS3", "space_group": "C2/m", "property": "electric field gradients and quadrupole couplings", "method": {"name": "r²SCAN+rVV10", "program": "dft", "known_error": "In our tests on 74 crystals, 83 quadrupole couplings of various elements lay typically 10% from the measured ones, and within 25% four times in five, though small ones can be far off."}, "notes": ["The gradients are for atoms at rest. Vzz is the tensor's principal value of largest size. A coupling is the size of eQVzz/h, for the isotope's tabulated quadrupole moment Q (Stone, IAEA, INDC(NDS)-0833, 2021). A site's number counts its element's sites in the structure's order.", "Spin–orbit coupling is left out, which can move the gradients at and beside Tl. In our tests it moved some heavy elements' by next to nothing, and Bi's in Bi₂Se₃ by over half.", "We haven't compared a gradient at Tl1 and Tl2 with measurement, so the known error doesn't cover it.", "The remaining notes are on the crystal's structure and ground state.", "The gap in r²SCAN+rVV10 is typically 20 to 30% too narrow, by our tests.", "With spin–orbit coupling a gap in r²SCAN+rVV10 is usually too narrow, so it needn't be nearer the real one than the gap without."], "values": {"sites": {"Rb": {"Vzz_1e21_V_per_m2": -3.42, "asymmetry": 0.41, "Vzz_axis": "at 90° to its shortest bond (to S)", "isotope": "87Rb", "quadrupole_coupling_size_MHz": 11.1, "highest_NQR_line_MHz": 5.68}, "Tl1": {"Vzz_1e21_V_per_m2": 13.2, "asymmetry": 0.53}, "Tl2": {"Vzz_1e21_V_per_m2": -7.7, "asymmetry": 0.71}, "Ge": {"Vzz_1e21_V_per_m2": -4.97, "asymmetry": 0.56, "isotope": "73Ge", "quadrupole_coupling_size_MHz": 23.6, "highest_NQR_line_MHz": 3.83}, "S1": {"Vzz_1e21_V_per_m2": 12.8, "asymmetry": 0.01, "isotope": "33S", "quadrupole_coupling_size_MHz": 21.4, "highest_NQR_line_MHz": 10.7}, "S2": {"Vzz_1e21_V_per_m2": 10.6, "asymmetry": 0.21, "isotope": "33S", "quadrupole_coupling_size_MHz": 17.8, "highest_NQR_line_MHz": 8.98}}}, "structure": {"cell": {"a": 8.637, "b": 12.452, "c": 8.1, "beta": 112.66}, "sites": [["Rb", "4g", 0, 0.1579, 0], ["Tl", "4f", 0.25, 0.25, 0.5], ["Tl", "4i", 0.2973, 0, 0.8123], ["Ge", "4i", 0.3854, 0, 0.3529], ["S", "4i", 0.1399, 0, 0.3784], ["S", "8j", 0.0841, 0.3553, 0.7929]], "relaxed_in": "r²SCAN+rVV10", "starting_structure": "a calculated one, made by putting other elements into a structure from the Materials Project or the Crystallography Open Database and relaxing it with the learned potential PET-OMat"}, "ground_state": {"method": "r²SCAN+rVV10", "program": "dft", "energy_above_hull_meV_per_atom": 16, "magnetic_order": "none"}, "run_times": {"this_property": ["r²SCAN+rVV10 single point with electric field gradients (14 atoms, 100 k-points): 33 s on 16 vCPUs (Intel Xeon)."]}}